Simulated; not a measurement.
{"formula": "Ba6Sr10Ca", "space_group": "P-31m", "property": "electric field gradients and quadrupole couplings", "method": {"name": "r²SCAN", "program": "dft", "known_error": "In our tests on 74 crystals, none a known magnet or with a U, 83 quadrupole couplings lay typically 10% from the measured ones, but small ones can be far off, and in four salts with nearly degenerate d orbitals Fe's Mössbauer splittings were mostly 1.6 to 3 times too large."}, "notes": ["The gradients are for atoms at rest. Vzz is the tensor's principal value of largest size. A coupling is the size of eQVzz/h, for the isotope's tabulated quadrupole moment Q (Stone, IAEA, INDC(NDS)-0833, 2021). A site's number counts its element's sites in the structure's order."], "caution": "Some of these results are doubtful; see the notes after them.", "values": {"sites": {"Ba": {"Vzz_1e21_V_per_m2": -3.56, "asymmetry": 0.56, "isotope": "137Ba", "quadrupole_coupling_size_MHz": 20.3, "highest_NQR_line_MHz": 10.7}, "Sr1": {"Vzz_1e21_V_per_m2": -1.61, "asymmetry": 0.31, "isotope": "87Sr", "quadrupole_coupling_size_MHz": 11.8, "highest_NQR_line_MHz": 1.96}, "Sr2": {"Vzz_1e21_V_per_m2": 1.0, "asymmetry": 0.65, "isotope": "87Sr", "quadrupole_coupling_size_MHz": 7.4, "highest_NQR_line_MHz": 1.19}, "Sr3": {"Vzz_1e21_V_per_m2": 1.25, "asymmetry": 0.86, "isotope": "87Sr", "quadrupole_coupling_size_MHz": 9.24, "highest_NQR_line_MHz": 1.44}, "Ca": {"Vzz_1e21_V_per_m2": 1.02, "asymmetry": 0.12, "isotope": "43Ca", "quadrupole_coupling_size_MHz": 1.01, "highest_NQR_line_MHz": 0.216}}}, "structure": {"cell": {"a": 11.819, "c": 8.374}, "sites": [["Ba", "6k", 0.3595, 0, 0.1691], ["Sr", "2c", "1/3", "2/3", 0], ["Sr", "2d", "1/3", "2/3", 0.5], ["Sr", "6k", 0.2962, 0, 0.6675], ["Ca", "1a", 0, 0, 0]], "relaxed_in": "r²SCAN", "starting_structure": "a calculated one from the Alexandria database"}, "ground_state": {"method": "r²SCAN", "program": "dft", "energy_above_hull_meV_per_atom": 75, "magnetic_order": "ferromagnetic", "kind_of_order_is_decided_in_this_method": false}, "notes_on_the_results": {"notes": ["At Sr1, Sr2, Sr3 and Ca, a coarser mesh of k-points may change the gradient by up to a quarter, or by 0.04 × 10²¹ V/m² where it is small.", "The gradients are those of the magnetic state, whose order, uneven filling of the orbitals or slight distortion can give a site a gradient or an asymmetry that the structure's symmetry forbids. Where it makes a site's atoms differ, the largest is given. Vzz runs from −3.56 to −3.26 at Ba and from −1.11 to +1.25 at Sr3. An NQR line leaves out the hyperfine field of that order, which would split it.", "Where the asymmetry is near 1, Vzz's sign and axis say little.", "The remaining notes are on the crystal's structure and ground state.", "The magnetic order is undecided, since a rougher run with opposed spins, which are slight within the atomic spheres, ended near or below parallel spins and wasn't followed up. DFT often gives a metal weak moments that the real one lacks, so this one's may not be real.", "Relaxing the crystal in its magnetic order failed or led to another order, so its structure is not its own minimum."]}, "run_times": {"this_property": ["r²SCAN single point with electric field gradients, with its SCF unconverged, 3 runs (17 atoms, spin-polarised): from 29 min (96 k-points) to 59 min (288 k-points) on 16 vCPUs (Intel Xeon), summing to 2.3 h.", "r²SCAN single point with electric field gradients, 2 runs (17 atoms, spin-polarised): 38 min (96 k-points) and 3.1 h (288 k-points) on 32 vCPUs (Intel Xeon).", "Together these used 157 vCPU-hours."]}}